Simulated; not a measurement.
{"formula": "Ca3Mn2SbO9", "space_group": "P-1", "property": "relaxed structure and formation energy", "method": {"name": "r²SCAN+U (U = 1.7 eV on Mn)", "program": "dft", "known_error": "On oxides and halides with a U in our tests, it missed measured formation enthalpies by 0.03 eV per atom and volumes by 1% on average. Its competing phases and elements may have used any of our builds. Put on one zero, their energies agreed within 0.13 meV per atom in nine of ten, but about one magnetic run in fifty ended in another state."}, "notes": ["A learned potential took the relaxation's first steps, and DFT finished it. No distortion of lower symmetry was looked for, except any that an order of spins or orbitals brings, so the crystal may be unstable against one.", "The values with spin–orbit coupling rest on a further run, with no atom moved and the spins started along c. All the others leave it out.", "The hull is built from a list of measured and predicted phases of these elements, in the same method. Most of those were relaxed by a learned potential and then loosely by DFT, which in a few left the potential's cell as it was.", "The energies of the metals with a U, and of O₂, F₂ and Cl₂, each have a shift that is fitted to measured formation enthalpies.", "A label such as Ca1 counts that element's sites, in the structure's order.", "The formation energy is relative to fcc Ca, Mn's fitted energy, rhombohedral Sb and O₂'s fitted energy.", "r²SCAN+U can choose the wrong magnetic order, or give one to a crystal that really has none."], "caution": "Some of these results are doubtful; see the notes after them.", "values": {"formation_energy_eV_per_atom": -2.529, "energy_above_hull_meV_per_atom": 22, "band_gap_eV": 0.0, "states_at_fermi_level_per_eV_per_atom": 0.03, "unenhanced_sommerfeld_coefficient_mJ_per_K2_per_mol_of_atoms": 0.07, "density_g_per_cm3": 4.88, "volume_Å3_per_atom": 11.25, "magnetic_order": "ferromagnetic", "kind_of_order_is_decided_in_this_method": false, "net_moment_μB_per_formula_unit": 7.0, "formation_energy_with_spin_orbit_eV_per_atom": -2.526, "band_gap_with_spin_orbit_eV": 0.0, "states_at_fermi_level_with_spin_orbit_per_eV_per_atom": 0.03, "dimensions_of_bonding": 3, "is_polar": false, "nearest_neighbours_Å": {"Mn–O": 1.91, "Sb–O": 1.93, "Ca–O": 2.29}, "neighbours": {"Ca1, Ca2, Ca3, Ca4 and Ca6": "8 O at 2.29 to 2.81 Å [more O from 3.07 Å]", "Ca5": "8 O at 2.30 to 2.73 Å [1 more O at 2.98 Å]", "Mn1, Mn2 and Mn5": "6 O at 1.91 to 2.02 Å [MnO₆ octahedron, angles 86 to 96°]", "Mn3 and Mn4": "6 O at 1.93 to 2.17 Å [MnO₆ octahedron, uneven bonds]", "Sb1, Sb2 and Sb3": "6 O at 1.93 to 2.00 Å [SbO₆ octahedron, angles 87 to 93°]", "O1, O2 and O3": "2 Mn at 1.93 to 1.97 Å (153 to 154° apart) and 2 Ca at 2.32 to 2.40 Å", "O4, O7, O9 and O12": "1 Mn at 1.95 to 2.15 Å, 1 Sb at 1.93 to 2.00 Å and 3 Ca at 2.31 to 2.75 Å", "O5, O8, O10 and O11": "2 Mn at 1.92 to 2.06 Å (154 to 160° apart) and 3 Ca at 2.31 to 2.62 Å", "O6, O13 and O14": "1 Sb at 1.93 to 1.98 Å, 1 Mn at 1.95 to 2.17 Å and 3 Ca (1 at 2.29 to 2.39 and 2 at 2.63 to 2.81 Å)", "O15": "1 Mn at 1.93 Å, 1 Sb at 2.00 Å (Mn–O–Sb 148°) and 3 Ca (1 at 2.38, 1 at 2.73 and 1 at 2.74 Å)", "O16 and O18": "1 Mn at 1.91 to 1.93 Å, 1 Sb at 1.97 to 1.98 Å (Mn–O–Sb 150 to 155°) and 2 Ca at 2.30 to 2.44 Å", "O17": "2 Sb at 1.99 Å (144° apart) and 2 Ca at 2.34 and 2.42 Å"}, "shortest_distances_of_other_pairs_Å": {"Ca–Mn": 3.01, "Ca–Sb": 3.16, "Ca–Ca": 3.59, "Mn–Sb": 3.75, "Mn–Mn": 3.76, "Sb–Sb": 3.79}, "lowest_mixture_of_other_formulas": [{"formula": "Ca2Sb2O7", "space_group": "Imma", "share_of_atoms": 0.367, "formation_energy_eV_per_atom": -2.454, "structure_is_from": "the Materials Project"}, {"formula": "Ca2MnO4", "space_group": "I4_1/acd", "share_of_atoms": 0.292, "formation_energy_eV_per_atom": -2.784, "structure_is_from": "the Materials Project"}, {"formula": "CaMn2O4", "space_group": "Pbcm", "share_of_atoms": 0.233, "formation_energy_eV_per_atom": -2.469}, {"formula": "Ca2Mn3O8", "space_group": "C2/m", "share_of_atoms": 0.108, "formation_energy_eV_per_atom": -2.432, "structure_is_from": "the Materials Project"}], "energy_above_that_mixture_meV_per_atom": 22}, "structure": {"cell": {"a": 5.491, "b": 7.572, "c": 16.243, "alpha": 89.86, "beta": 88.16, "gamma": 89.77}, "sites": [["Ca", "2i", 0.0326, 0.2348, 0.168], ["Ca", "2i", 0.0359, 0.2489, 0.4981], ["Ca", "2i", 0.0527, 0.2365, 0.8361], ["Ca", "2i", 0.4547, 0.757, 0.6787], ["Ca", "2i", 0.4447, 0.7668, 0.0056], ["Ca", "2i", 0.4462, 0.7562, 0.3306], ["Mn", "1a", 0, 0, 0], ["Mn", "1c", 0, 0.5, 0], ["Mn", "2i", 0.0052, 0.0014, 0.6707], ["Mn", "2i", 0.0072, 0.4985, 0.6689], ["Mn", "2i", 0.4924, 0.0021, 0.1632], ["Sb", "1f", 0.5, 0, 0.5], ["Sb", "1h", 0.5, 0.5, 0.5], ["Sb", "2i", 0.4901, 0.4979, 0.1614], ["O", "2i", 0.0257, 0.7474, 0.9733], ["O", "2i", 0.0228, 0.7508, 0.3037], ["O", "2i", 0.0342, 0.7519, 0.6438], ["O", "2i", 0.192, 0.5446, 0.0966], ["O", "2i", 0.1988, 0.9617, 0.094], ["O", "2i", 0.2148, 0.5492, 0.4367], ["O", "2i", 0.2161, 0.9522, 0.4342], ["O", "2i", 0.2344, 0.9664, 0.7678], ["O", "2i", 0.2264, 0.5463, 0.7739], ["O", "2i", 0.2924, 0.0376, 0.9322], ["O", "2i", 0.2813, 0.0416, 0.2589], ["O", "2i", 0.293, 0.0501, 0.5985], ["O", "2i", 0.2841, 0.4554, 0.2614], ["O", "2i", 0.2972, 0.4493, 0.6005], ["O", "2i", 0.2998, 0.4548, 0.9387], ["O", "2i", 0.4631, 0.2453, 0.1337], ["O", "2i", 0.4685, 0.2497, 0.4639], ["O", "2i", 0.4928, 0.2472, 0.8128]], "relaxed_in": "r²SCAN+U (U = 1.7 eV on Mn)", "before_relaxation": {"source": "a calculated one from the Materials Project", "space_group": "P-1", "cell": {"a": 5.579, "b": 7.683, "c": 16.462, "alpha": 89.8, "beta": 88.21, "gamma": 89.69}, "sites": [["Ca", "2i", 0.0384, 0.2345, 0.1669], ["Ca", "2i", 0.0382, 0.2491, 0.4983], ["Ca", "2i", 0.0477, 0.2346, 0.8352], ["Ca", "2i", 0.4455, 0.7545, 0.6785], ["Ca", "2i", 0.4457, 0.7682, 0.0051], ["Ca", "2i", 0.4472, 0.7558, 0.3317], ["Mn", "1a", 0, 0, 0], ["Mn", "1c", 0, 0.5, 0], ["Mn", "2i", 0.0002, 0.0002, 0.6701], ["Mn", "2i", 0.003, 0.4982, 0.6687], ["Mn", "2i", 0.4968, 0.001, 0.1645], ["Sb", "1f", 0.5, 0, 0.5], ["Sb", "1h", 0.5, 0.5, 0.5], ["Sb", "2i", 0.4941, 0.4978, 0.1618], ["O", "2i", 0.0305, 0.7475, 0.9725], ["O", "2i", 0.0301, 0.7509, 0.3034], ["O", "2i", 0.0327, 0.7509, 0.6416], ["O", "2i", 0.1924, 0.5459, 0.0989], ["O", "2i", 0.2031, 0.96, 0.0945], ["O", "2i", 0.2136, 0.5511, 0.438], ["O", "2i", 0.2145, 0.9502, 0.4347], ["O", "2i", 0.2176, 0.9639, 0.7651], ["O", "2i", 0.2194, 0.5509, 0.7747], ["O", "2i", 0.2897, 0.04, 0.9311], ["O", "2i", 0.2903, 0.0426, 0.2627], ["O", "2i", 0.2915, 0.0521, 0.598], ["O", "2i", 0.2929, 0.4561, 0.2632], ["O", "2i", 0.299, 0.4488, 0.6011], ["O", "2i", 0.3037, 0.454, 0.9399], ["O", "2i", 0.4613, 0.2454, 0.1334], ["O", "2i", 0.4648, 0.2495, 0.4627], ["O", "2i", 0.48, 0.2484, 0.8097]]}}, "notes_on_the_results": {"notes": ["The states at the Fermi level are averaged over about 0.1 eV. Its bands overlap so little that this average may be what gives it most of them, so they and the Sommerfeld coefficient are only rough.", "Through its 8 O, each Ca shares faces with 0 to 2 Mn and 0 to 2 Sb, edges with 4 Ca, 1 to 4 Mn and 0 to 3 Sb, and corners with 6 Ca, 0 to 2 Mn and 0 to 2 Sb. Through its 6 O, Mn1 shares faces with 2 Ca, edges with 4 Ca, and corners with 2 Ca and 6 Mn (Mn–O–Mn 153 to 154°). Through their 6 O, Mn2 and Mn4 each share faces with 2 Ca, edges with 4 Ca, and corners with 2 Ca, 2 Mn (Mn–O–Mn 153 to 154°) and 4 Sb. Through their 6 O, Mn3 and Mn5 each share faces with 2 Ca, edges with 4 Ca, and corners with 2 Ca, 4 Mn (Mn–O–Mn 153 to 160°) and 2 Sb. Through their 6 O, Sb1 and Sb2 each share faces with 2 Ca, edges with 4 Ca, and corners with 2 Ca, 4 Mn and 2 Sb (Sb–O–Sb 144°). Through its 6 O, Sb3 shares faces with 2 Ca, edges with 4 Ca, and corners with 2 Ca and 6 Mn.", "No other structure of this formula was found to lie lower.", "The magnetic order is undecided, since the lowest states are too close to rank with confidence.", "Occupations of the d shells' natural orbitals, out of 1 for each spin, with U = 1.7 eV on Mn: Mn1, majority 1.00, 0.99 × 2, 0.56, 0.53 and minority 0.28, 0.27, 0.13, 0.12, 0.11; Mn2, majority 0.99 × 3, 0.53, 0.48 and minority 0.30, 0.28, 0.14, 0.13, 0.12; Mn3, majority 1.00 × 2, 0.99, 0.85, 0.50 and minority 0.25, 0.17, 0.10, 0.09, 0.08; Mn4, majority 1.00 × 2, 0.99, 0.95, 0.47 and minority 0.23, 0.15, 0.09, 0.08, 0.07. Other sites are left out.", "The electrons with a U may settle in several states, and this is the lowest that a search found in this cell.", "Any gap is under 0.05 eV, as the valence and conduction bands touch or nearly do.", "With spin–orbit coupling it has no gap, as the valence and conduction bands, of both spins together, touch. Without it there is none, as they overlap by at least 0.02 eV.", "The crystal comes out as a metal with its U, which suits insulators: a U favours moments, and an order of charges or orbitals that would open a gap can be missed."]}, "run_times": {"relaxation_and_ground_state": ["The learned potential PET-OMat, first guess at the structure, which DFT may not use (60 atoms): 22 s on 4 vCPUs (AMD EPYC).", "r²SCAN+U single point, 69 runs (spin-polarised): from 13 s (60 atoms, 8 k-points, light settings) to 6.1 min (120 atoms, 70 k-points) on 16 vCPUs, summing to 1.8 h.", "r²SCAN+U search for the lowest filling of the orbitals, 2 runs (60 atoms, 6 k-points, spin-polarised, light settings): 29 to 45 s each on 16 vCPUs (AMD EPYC).", "r²SCAN+U relaxation, 6 runs (spin-polarised): from 2.9 min (60 atoms, 70 k-points, 10 steps) to 7.8 min (60 atoms, 70 k-points, 18 steps) on 16 vCPUs (AMD EPYC), summing to 26 min.", "r²SCAN+U single point with band energies, 3 runs (60 atoms, 140 k-points, spin-polarised): from 1.9 min (bands at 17 k-points) to 4.0 min (bands at 152 k-points) on 16 vCPUs (AMD EPYC), summing to 8.0 min.", "r²SCAN+U single point with density of states (60 atoms, 32 k-points, 256-point k-mesh for the density of states, spin-polarised): 3.5 min on 16 vCPUs (AMD EPYC).", "r²SCAN+U+SOC single point with density of states (60 atoms, 32 k-points, 256-point k-mesh for the density of states): 9.1 min on 16 vCPUs (AMD EPYC).", "r²SCAN+U+SOC single point with band energies (60 atoms, 32 k-points, bands at 16 k-points): 3.9 min on 16 vCPUs (AMD EPYC).", "Together these used 43 vCPU-hours."]}}